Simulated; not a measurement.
{"formula": "Ca2Ta2O7", "space_group": "Cmc2_1", "property": "spin–orbit splittings at the band edges", "method": {"name": "r²SCAN with spin–orbit coupling", "program": "dft", "known_error": "In our tests on 11 semiconductors with no atom heavier than tellurium, r²SCAN's split-off energies were typically 5% under the measured ones (in Carrier and Wei, arXiv:cond-mat/0403409), while its gaps are usually too narrow, and its spin splittings have had only one test against measurement (Sakano et al., arXiv:1205.3005)."}, "notes": ["The bands, and so the gap, were made self-consistent with spin–orbit coupling, with no atom moved.", "Coordinates of k are in the reciprocal axes of the conventional cell.", "The remaining notes are on the crystal's structure and ground state.", "In a wide-gap oxide of Ti, V, Nb, Ta, Mo or W, the gap in r²SCAN is typically 0 to 15% below the measured edge of absorption, by our tests."], "structure": {"cell": {"a": 3.902, "b": 26.639, "c": 5.546}, "sites": [["Ca", "4a", 0, 0.0557, 0], ["Ca", "4a", 0, 0.2164, 0.4353], ["Ta", "4a", 0, 0.34, 0.4627], ["Ta", "4a", 0, 0.4458, 0.9771], ["O", "4a", 0, 0.0443, 0.4724], ["O", "4a", 0, 0.148, 0.9757], ["O", "4a", 0, 0.2864, 0.6836], ["O", "4a", 0, 0.2981, 0.194], ["O", "4a", 0, 0.3906, 0.766], ["O", "4a", 0, 0.4104, 0.2812], ["O", "4a", 0, 0.488, 0.6679]], "relaxed_in": "r²SCAN", "starting_structure": "a guess, made by putting other elements into another crystal's structure, and relaxing or resizing it with learned potentials"}, "values": {"r²SCAN_gap_without_the_coupling_eV": 3.58, "r²SCAN_gap_with_the_coupling_eV": 3.56, "valence_top_at": "near k = (0.49, 0.1, 0)", "conduction_bottom_at": "Γ", "valence_spin_splitting_meV": 1, "conduction_spin_splitting_meV": 0, "conduction_spin_splitting_coefficient_α_eV_Å": 0.05}, "ground_state": {"method": "r²SCAN", "program": "dft", "energy_above_hull_meV_per_atom": 20, "magnetic_order": "none"}, "notes_on_the_results": {"notes": ["Without the coupling, neither edge is a threefold level that lies clear of the other bands, so no split-off energy is given.", "Spins at the valence edge: the band's two branches lie within 1 meV of each other. The edge lies 0.098 Å⁻¹ from the zone-boundary point k = (0.5, 0.5, 0), where time reversal makes them meet, and 1.3 meV higher than the band there. That is more than the splitting, so the edge has been moved by something else, and no linear coefficient describes it.", "Spins at the conduction edge: the band's two branches lie within 1 meV of each other. Near Γ they part by 2αk, with a linear coefficient α of 0.05 eV Å along [1 0 0] and next to nothing across it. The spins keep mostly to one axis, along [0 1 0]. Their component along it makes up 94% of their squared length, with each direction of k weighted by its splitting squared. Rashba's pattern makes up 27% of the spins' squared length, with the same weights.", "The remaining notes are on the crystal's structure and ground state.", "The crystal lies 20 meV per atom above another structure of this formula, one built by analogy with a form of Ca₂Nb₂O₇, in space group P2_1."]}, "run_times": {"this_property": ["r²SCAN+SOC single point with band energies (22 atoms, 40 k-points, with a search for the band edges over many further k-points): 1.7 min on 16 vCPUs (AMD EPYC)."]}}